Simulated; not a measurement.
{"formula": "Ba2Au3Al4Si", "space_group": "P-4m2", "property": "plasma frequency and Fermi velocity", "method": {"name": "r²SCAN", "program": "The DFT code and BoltzTraP2 26.3.1", "known_error": "In our tests on 28 metals, its plasma frequencies missed the measured ones by 13% in the median and were mostly too high, most of all in the magnets Fe and FeSn, at 1.7 and 2.6 times the measured."}, "notes": ["BoltzTraP2 interpolated the bands from 1470 irreducible k-points. The sums over the Fermi surface are at 300 K, without spin–orbit coupling. The plasma frequency is Drude's, unscreened. All electrons are taken to have one mean free path λ, which isn't calculated. Correlations that make electrons heavier are left out."], "values": {"plasma_frequency_eV": 4.03, "rms_fermi_velocity_1e5_m_per_s": 5.16, "resistivity_times_mean_free_path_1e-16_ohm_m2": 16.7, "lowest_plasma_frequency_eV": 2.27, "highest_plasma_frequency_eV": 4.66, "resistivity_times_mean_free_path_along_best_axis_1e-16_ohm_m2": 12.6, "resistivity_times_mean_free_path_along_worst_axis_1e-16_ohm_m2": 49.1}, "structure": {"cell": {"a": 4.574, "c": 10.7}, "sites": [["Ba", "2g", 0, 0.5, 0.2463], ["Au", "1a", 0, 0, 0], ["Au", "2g", 0, 0.5, 0.6246], ["Al", "1c", 0.5, 0.5, 0.5], ["Al", "1d", 0, 0, 0.5], ["Al", "2g", 0, 0.5, 0.8739], ["Si", "1b", 0.5, 0.5, 0]], "relaxed_in": "r²SCAN", "starting_structure": "a calculated one from the Alexandria database"}, "ground_state": {"method": "r²SCAN", "program": "dft", "energy_above_hull_meV_per_atom": 59, "magnetic_order": "none"}, "notes_on_the_results": {"notes": ["The plasma frequency is 4.66 eV in the ab plane and 2.27 along c, with a root mean square of 4.03. On their own k-mesh, these sums have 0.52 states per eV and atom at the Fermi level.", "The resistivity times λ is 12.6 × 10⁻¹⁶ Ω m² in the ab plane and 49.1 along c, with a harmonic mean of 16.7."]}, "run_times": {"this_property": ["r²SCAN single point with band energies (10 atoms, 196 k-points, bands at 40 k-points): 22 s on 4 vCPUs (AMD EPYC).", "r²SCAN single point with band energies, 8 runs (10 atoms, 196 k-points): from 11 s (bands at 228 k-points) to 45 s (bands at 1,470 k-points) on 16 vCPUs (AMD EPYC), summing to 2.7 min.", "BoltzTraP2, band interpolation and Boltzmann transport, 5 runs (10 atoms, 5 bands): from 4 s (40 irreducible k-points) to 16 s (1,470 irreducible k-points) on 4 vCPUs (AMD EPYC), summing to 33 s.", "Together these used 47 vCPU-minutes."]}}